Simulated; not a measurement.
{"formula": "Na4Dy3ErSe8", "space_group": "R-3m", "property": "relaxed structure and formation energy", "method": {"name": "r²SCAN+rVV10", "program": "our DFT code"}, "notes": ["A learned potential took the relaxation's first steps, and DFT finished it. No distortion of lower symmetry was looked for, except any that an order of spins or orbitals brings, so the crystal may be unstable against one.", "The hull is built from a list of measured and predicted phases of these elements, in the same method. Most of those were relaxed by a learned potential and then loosely by DFT, which in a few left the potential's cell as it was.", "A label such as Na1 counts that element's sites, in the structure's order.", "The formation energy is relative to bcc Na, hcp Dy (taken without spin, though weak 5d moments would lower that metal by about 20 meV per atom in r²SCAN with 4f frozen), hcp Er (taken without spin, though weak 5d moments would lower that metal by about 20 meV per atom in r²SCAN with 4f frozen) and trigonal Se.", "Our list of phases has no other structure of this formula, so none was compared.", "Dy and Er are calculated as trivalent, with their 4f electrons held in the core, so those moments and levels are left out. Their PAW files are pslibrary's, regenerated with an added f projector that was set by agreement with VASP.", "Holding 4f in the core leaves false steps in formation energy from one lanthanide to the next. The energy above the hull mostly cancels these steps. A frozen 4f shell overstates the lanthanides' contraction. In our r²SCAN tests against measured cells, insulators' volumes were typically 2% too large with Pr or Nd and 1 to 2% too small with Dy to Tm, against 0.5% too large with Y, La or Lu.", "The gap in r²SCAN+rVV10 is usually too narrow, but the 4f levels that are left out, above all Pr's and Tb's, can really lie inside a wide gap, and make the real one narrower still."], "caution": "Some of these results are doubtful; see the notes after them.", "values": {"formation_energy_eV_per_atom": -1.994, "energy_above_hull_meV_per_atom": 0, "band_gap_eV": 2.17, "density_g_per_cm3": 5.75, "volume_Å3_per_atom": 24.89, "magnetic_order_without_4f_moments": "none", "dimensions_of_bonding": 3, "is_polar": false, "nearest_neighbours_Å": {"Er–Se": 2.84, "Dy–Se": 2.85, "Na–Se": 2.99}, "neighbours": {"Na1": "6 Se at 3.01 Å [NaSe₆ octahedron, angles 86 to 94°]", "Na2": "6 Se at 2.99 Å [NaSe₆ octahedron, angles 86 to 94°]", "Dy": "6 Se at 2.85 Å [DySe₆ octahedron]", "Er": "6 Se at 2.84 Å [ErSe₆ octahedron]", "Se1": "3 Dy at 2.85 Å and 3 Na at 2.99 Å", "Se2": "1 Er at 2.84 Å, 2 Dy at 2.85 Å and 3 Na (2 at 2.99 and 1 at 3.01 Å)"}, "lowest_mixture_of_other_formulas": [{"formula": "NaDySe2", "space_group": "R-3m", "share_of_atoms": 0.75, "formation_energy_eV_per_atom": -1.995, "structure_is_from": "the Materials Project"}, {"formula": "NaErSe2", "space_group": "R-3m", "share_of_atoms": 0.25, "formation_energy_eV_per_atom": -1.991, "structure_is_from": "the Materials Project"}], "energy_above_that_mixture_meV_per_atom": 0}, "structure": {"cell": {"a": 8.186, "c": 20.59}, "sites": [["Na", "3a", 0, 0, 0], ["Na", "9e", 0.5, 0, 0], ["Dy", "9d", 0.5, 0, 0.5], ["Er", "3b", 0, 0, 0.5], ["Se", "6c", 0, 0, 0.2444], ["Se", "18h", 0.1657, 0.8343, 0.5773]], "relaxed_in": "r²SCAN+rVV10", "before_relaxation": {"source": "a calculated one from the Alexandria database", "space_group": "R-3m", "cell": {"a": 8.273, "c": 21.02}, "sites": [["Na", "3a", 0, 0, 0], ["Na", "9e", 0.5, 0, 0], ["Dy", "9d", 0.5, 0, 0.5], ["Er", "3b", 0, 0, 0.5], ["Se", "6c", 0, 0, 0.2432], ["Se", "18h", 0.1658, 0.8342, 0.5762]]}}, "notes_on_the_results": {"notes": ["Through its 6 Se, Na1 shares edges with 6 Na and 6 Dy, and corners with 6 Er. Through its 6 Se, Na2 shares edges with 6 Na, 4 Dy and 2 Er, and corners with 6 Dy. Through its 6 Se, Dy shares edges with 6 Na, 4 Dy and 2 Er, and corners with 6 Na. Through its 6 Se, Er shares edges with 6 Na and 6 Dy, and corners with 6 Na.", "No moments survive from a start with parallel spins.", "Whether the band gap is direct is left open, since the calculated cell is nearly 4 copies of a smaller one, whose bands it folds together."], "on_the_method": {"known_error": "On compounds with a large volume per atom in our tests, it missed measured formation enthalpies by 0.06 eV per atom and volumes by 1.7% on average. Its competing phases and elements may have used any of our builds. Put on one zero, their energies agreed within 0.13 meV per atom in nine of ten, but about one magnetic run in fifty ended in another state."}}, "run_times": {"relaxation_and_ground_state": ["The learned potential PET-OMat, first guess at the structure, which DFT may not use (16 atoms): 13 s on 4 vCPUs (AMD EPYC).", "Our DFT code, r²SCAN+rVV10 single point, 2 runs (16 atoms): 19 s (3×3×3 k-mesh, spin-polarised) and 38 s (100 k-points) on 4 vCPUs (Intel Xeon).", "Our DFT code, r²SCAN+rVV10 relaxation (16 atoms, 3×3×3 k-mesh, 5 steps): 12 s on 16 vCPUs (Intel Xeon).", "Our DFT code, r²SCAN+rVV10 single point with band energies (16 atoms, 3×3×3 k-mesh, bands at 35 k-points): 5 s on 16 vCPUs (AMD EPYC).", "Our DFT code, r²SCAN+rVV10 single point with band energies (16 atoms, 3×3×3 k-mesh, bands at 3 k-points): 19 s on 4 vCPUs (Intel Xeon).", "Together these used 10 vCPU-minutes."]}}